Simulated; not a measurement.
{"formula": "V6Mo5Si", "space_group": "Immm", "property": "electric field gradients and quadrupole couplings", "method": {"name": "r²SCAN", "program": "dft", "known_error": "In our tests on 74 crystals, 83 quadrupole couplings of various elements lay typically 10% from the measured ones, and within 25% four times in five, though small ones can be far off."}, "notes": ["The gradients are for atoms at rest. Vzz is the tensor's principal value of largest size. A coupling is the size of eQVzz/h, for the isotope's tabulated quadrupole moment Q (Stone, IAEA, INDC(NDS)-0833, 2021). A site's number counts its element's sites in the structure's order."], "caution": "Some of these results are doubtful; see the notes after them.", "structure": {"cell": {"a": 4.278, "b": 6.104, "c": 12.929}, "sites": [["V", "4g", 0, 0.2427, 0], ["V", "8l", 0, 0.2516, 0.3324], ["Mo", "2b", 0, 0.5, 0.5], ["Mo", "4i", 0, 0, 0.1691], ["Mo", "4j", 0.5, 0, 0.3414], ["Si", "2c", 0.5, 0.5, 0]], "relaxed_in": "r²SCAN", "starting_structure": "a calculated one from the Alexandria database"}, "values": {"sites": {"V1": {"Vzz_1e21_V_per_m2": 2.41, "asymmetry": 0.81, "Vzz_axis": "along a", "isotope": "51V", "quadrupole_coupling_size_MHz": 3.03, "highest_NQR_line_MHz": 0.605}, "V2": {"Vzz_1e21_V_per_m2": 2.22, "asymmetry": 0.09, "Vzz_axis": "along its bonds to Mo and Si", "isotope": "51V", "quadrupole_coupling_size_MHz": 2.79, "highest_NQR_line_MHz": 0.598}, "Mo1": {"Vzz_1e21_V_per_m2": 10.6, "asymmetry": 0.06, "isotope": "95Mo", "quadrupole_coupling_size_MHz": 5.64, "highest_NQR_line_MHz": 1.69}, "Mo2": {"Vzz_1e21_V_per_m2": 1.21, "asymmetry": 0.77, "isotope": "95Mo", "quadrupole_coupling_size_MHz": 0.643, "highest_NQR_line_MHz": 0.177}, "Mo3": {"Vzz_1e21_V_per_m2": -4.09, "asymmetry": 0.36, "isotope": "95Mo", "quadrupole_coupling_size_MHz": 2.17, "highest_NQR_line_MHz": 0.636}, "Si": {"Vzz_1e21_V_per_m2": 0.65, "asymmetry": 0.58}}}, "ground_state": {"method": "r²SCAN", "program": "dft", "energy_above_hull_meV_per_atom": 53, "magnetic_order": "none"}, "notes_on_the_results": {"notes": ["By Löwdin's projections, V1's d orbitals hold 3.97 electrons, and dxy + dx²−y² − (dxz + dyz)/2 − dz² is +0.13, with z along the axis of Vzz; V2's d orbitals hold 3.91 electrons, and dxy + dx²−y² − (dxz + dyz)/2 − dz² is +0.12, with z along the axis of Vzz. These counts move charge from anions to cations, so they compare only between sites with like neighbours, and to about 0.03 electron. A positive imbalance makes Vzz more positive, but uneven p orbitals, which aren't counted, often outweigh it.", "At Mo1, Mo2, Mo3 and Si, a coarser mesh of k-points may change the gradient by up to a quarter, or by 0.04 × 10²¹ V/m² where it is small.", "Where the asymmetry is near 1, Vzz's sign and axis say little."]}, "run_times": {"this_property": ["r²SCAN single point with electric field gradients, 2 runs (12 atoms): 8 s (540 k-points) and 21 s (1,125 k-points) on 16 vCPUs.", "r²SCAN single point (12 atoms, 540 k-points): 14 s on 16 vCPUs (AMD EPYC).", "Together these used 11 vCPU-minutes."]}}